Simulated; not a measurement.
{"guest": "Si", "face": "RuAl(100)", "about": "Si on the face and between the atoms under it. That bears on whether it gathers at the face of a growing film of RuAl, or is buried in it. The face was cut from the crystal with a = 2.99 Å, with Al outermost.", "coverage": "1 Si atom in the cell, or 1.4 on each nm²", "method": "Plane-wave PAW DFT in VASP 6.6.1, with its usual datasets at 450 eV. rev-vdW-DF2 made the structures, from the proposals of the learned potential PET-MAD. RPBE, BEEF-vdW and r²SCAN+rVV10 are single points on those, with all lengths scaled to each one's own lattice. The face is an ideal one, in a small cell with no other defect, and energies are electronic unless they say otherwise. The slab is Al40Ru32, 11.8 Å thick with its lowest 24 atoms held, in a cell of 0.72 nm² by 25.5 Å. Its k-mesh is 3×3 for structures and 4×4 shifted for energies, which are extrapolated from a Gaussian smearing of 0.2 eV, and have a dipole correction. The slab's runs have no spin, and each state was tested for a magnet from one start in rev-vdW-DF2. Against rev-vdW-DF2's, lengths are +1.0% in RPBE, +0.6% in BEEF-vdW, -0.4% in r²SCAN+rVV10. A depth is measured from the surface that a ball of radius 4 Å traces as it rolls over the film's nuclei. An atom is on the face where that is negative, shallow down to 2.15 Å, and deep from there to 4.3 Å.", "search": "PET-MAD relaxed 52 starts of the atom, on the face and under it, and found 5 minima that leave the other atoms on their sites. DFT relaxed the lowest few of each zone. A zone's state is the lowest that ended there. Any structure in which whole planes of the film had slid was set aside, even if lower, since these values are for the unfaulted film.", "known_errors": ["Our check against measurements, mostly quoted ones, had only lone atoms in pure metals, with no halogen and only two on a lattice site. It added the interstitials' zero-point energies. For the deepest H's energy against the enthalpy of solution in the bulk, in 14 cases (H), rev-vdW-DF2 was off by a mean 0.11 eV (24% of their mean size), and by 21% in the changes between them, which met our mark. The first figure is 42% in RPBE, 52% in BEEF-vdW and 23% in r²SCAN+rVV10. For the face's state against the deepest, beside the enthalpy of segregation, in 15 cases (C, S, Si and H), rev-vdW-DF2 was off by a mean 0.29 eV (23% of their mean size), and by 56% in the changes between them, which missed our mark. The first figure is 25% in RPBE, 25% in BEEF-vdW and 30% in r²SCAN+rVV10. Those on a lattice site were off by 0.70 eV (50%) and 0.75 eV (79%), against measurements that we had marked beforehand as weak.", "In random samples, the differences between a case's states and tops moved by a mean 0.01 eV (1% of their mean size) and at most 0.10 eV, in 174 cases, with two more k-points each way in rev-vdW-DF2. Lone atoms' formation energies then moved by a mean 0.01 eV (1% of their mean size) and at most 0.14 eV, in 171 cases. The Bader charges' grid wasn't tested.", "Our DFT code, a second code with its own datasets, differed on the energies between states and tops by a mean 0.02 eV (1% of their mean size) and at most 0.14 eV, in 122 cases, and in r²SCAN+rVV10 by a mean 0.02 eV (1% of their mean size) and at most 0.15 eV, in 122 cases. It didn't repeat the formation energies.", "On lattice sites, a larger slab moved those differences in rev-vdW-DF2 by a mean 0.11 eV (13% of their mean size) and at most 0.53 eV, in 18 cases, and the formation energies by a mean 0.09 eV (5% of their mean size) and at most 0.59 eV, in 20 cases.", "Between the atoms, a larger slab moved those differences in rev-vdW-DF2 by a mean 0.08 eV (4% of their mean size) and at most 0.37 eV, in 9 cases, and the formation energies by a mean 0.05 eV (4% of their mean size) and at most 0.20 eV, in 9 cases.", "With three times the starts, on the same potential, 1 of 119 states and 1 of 15 tops were new or over 0.05 eV lower."], "states": {"on the face": {"formation_energy_eV": {"from": "solid Si", "rev-vdW-DF2": 0.15, "RPBE": 0.09, "BEEF-vdW": 0.09, "r²SCAN+rVV10": 0.21, "range": "0.12 eV, 89% of their mean size", "signs": "agree"}, "in_rev-vdW-DF2": {"depth_Å": -2.08, "height_over_the_clean_face's_outermost_atoms_Å": 1.61, "nearest_neighbours_Å": {"Al": [2.56, 2.56, 2.56, 2.56], "Ru": [2.99]}, "bader_charge_e": -1.49, "largest_move_of_a_film_atom_Å": 0.12, "strain_energy_of_the_film_without_its_guests_on_the_structures_mesh_eV": 0.28, "wavenumbers_cm-1": "205 206 246", "it_and_its_neighbours_Å": "Si 0.00 0.00 1.61; Al -2.06 0.00 0.10; Al 0.00 2.06 0.10; Al 2.06 0.00 0.10; Al 0.00 -2.06 0.10; Ru 0.00 0.00 -1.38"}}, "shallow": "No minimum was found that leaves the other atoms on their sites. DFT's starts there ended 2 with one of the film's atoms moved by over 1.5 Å. The lowest structure at that depth, with one of the film's atoms moved by over 1.5 Å, lies +1.27 eV from the state on the face, in rev-vdW-DF2 on the structures' mesh.", "deep": "No minimum was found that leaves the other atoms on their sites. DFT's starts there ended 2 with one of the film's atoms moved by over 1.5 Å. The lowest structure at that depth, with one of the film's atoms moved by over 1.5 Å, lies +1.12 eV from the state on the face, in rev-vdW-DF2 on the structures' mesh."}, "run_times": ["a search with the learned potential PET-MAD, 3 runs (72 to 73 atoms): 33 to 147 s each on 16 vCPUs (AMD EPYC, Intel Xeon).", "rev-vdW-DF2 single point on a slab in our DFT code, 2 runs (72 to 73 atoms): 75 to 138 s each on 16 vCPUs (Intel Xeon).", "r²SCAN+rVV10 single point on a slab in our DFT code, 2 runs (72 to 73 atoms): 206 to 431 s each on 16 vCPUs (Intel Xeon)."]}